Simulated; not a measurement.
{"material": "amorphous SiO₂/largely crystalline HfO₂ with an oxide layer of 75% Y and 25% Sr", "family": "dipole layers between amorphous silica and largely crystalline hafnia", "design": {"dopant": "Sr", "codopant": "Y", "share": 75}, "added_cations_1e14_per_cm2": {"Sr": 1.81, "Y": 5.44}, "method": "Learned potentials made this structure. NEP89 quenched the two films, and PET-MAD relaxed them, and then, with every mass set to 25 u, melted the middle of the stack at 5000 K, held it at 3200 K for 4.5 ps, cooled it to 1400 K in 9 ps and then to 100 K, and relaxed it. r²SCAN at 500 eV (PAW, Γ point, dipole correction) then relaxed it for up to 12 steps, towards 0.12 eV/Å. Atoms tagged 0 stayed where the potentials put them, and those tagged 2 moved as one body. The undoped stacks' and crystalline oxides' values were calculated beforehand in the DFT code, with the same PAW files. A threshold shift is the vacuum step of a blank, which is the same stack with a layer of HfO₂, less this stack's.", "check_against_measurements": "This method missed its check: for six elements, differences between mean shifts were 0.32 V off, where 0.25 was allowed and predicting no change gives 0.44. That supports a large change's direction, and not its size. The other quantities are unchecked. Measured with Sr alone, in other stacks: the most negative of five caps of unknown dose (Kirsch et al., Applied Physics Letters, 2008), whose shifts were 0.25 to 0.6 V in size (Sivasubramani et al., VLSI Symposium 2007). Measured with Y alone, in other stacks: −0.14 V for 0.1 nm of its oxide, and −0.22 V for 0.7 nm (Zheng et al., IEEE Transactions on Electron Devices, 2022).", "limits": "There is no silicon channel, gate metal or fixed charge, and the layer was put at the interface by hand. The potentials have no explicit long-range electrostatics. PET-MAD's energies favour large dipoles more than r²SCAN's do, so it probably exaggerates differences between layers. The slab's free faces can set its gap. The melt's height is fixed by an assumed volume for each oxide, which the added thickness mostly repeats.", "note": "This is one small glass. Its step scatters from glass to glass by 0.6 to 1.2 V, depending on the layer, so only the mean of many is a prediction. A state's shares are as the DFT code divides it among the atoms, and another division would give other shares.", "zero_of_the_shifts": "The blank only adds HfO₂ to HfO₂, which should shift nothing, yet its vacuum step lies 0.26 ± 0.05 V from that of the stack with no layer, for an unknown cause. So the zero of these shifts is unsure by about that much, and those from the blank were mostly more negative than the measured ones.", "threshold_shift_of_all_cells_V": {"mean": -0.587, "standard_error": 0.08, "cells": 128, "mean_from_the_stack_with_no_layer": -0.322}, "r2SCAN": {"vacuum_step_hafnia_less_silica_eV": -2.825, "slab_gap_eV": 3.299, "highest_filled_state_shares": {"Si": 0.04, "O": 0.95, "Hf": 0.0, "Y": 0.01, "Sr": 0.0}, "lowest_empty_state_shares": {"Si": 0.0, "O": 0.39, "Hf": 0.61, "Y": 0.0, "Sr": 0.0}, "threshold_shift_V": 1.03, "largest_force_left_eV_per_angstrom": 0.094, "dopants": {"Sr": {"effective_coordination_number": 4.98, "oxygen_bond_angstrom": 2.544, "share_of_its_oxygens_on_Si": 0.73, "share_of_its_oxygens_on_Hf": 0.55}, "Y": {"effective_coordination_number": 4.91, "oxygen_bond_angstrom": 2.242, "share_of_its_oxygens_on_Si": 0.56, "share_of_its_oxygens_on_Hf": 0.48}}, "Si_O_Si_bridges": 39, "oxygens_on_one_Si": 18, "O_O_bonds": 0}, "structure_from_the_learned_potentials": {"cell_angstrom": [10.5, 10.5, 29.0], "elements": "Si O O Si O O Si O O O O O O O O O O O Si Si O Si O O O O Si Si O O Si O O Si Si O Si O Si Si O O O O Si Si O O O O O O O Si Si O O O Si Si Si O O Si O O O Si O O O Si O O O O Hf O O O O Hf O O O O Hf O O O O O O Hf O Hf O O Hf O O O O Hf Hf Hf Hf Hf O Hf Hf Hf Hf O Hf Hf Hf O Hf O O O O Hf O Hf O O O O O O O O O O Hf O O Hf O Hf O O O O Y Y Y O O Sr O O O Y Sr O Y O O Y O", "tags": "0010011010001101100100001001101110110010011110000110110111001001011101011112112111121122221212222122122211212111212211221112211122121222112221121111111111111111111", "positions_angstrom": [[9.808, 4.388, 5.962], [6.827, 3.411, 7.756], [1.591, 0.196, 14.825], [0.954, 9.727, 6.409], [6.502, 7.398, 5.413], [3.767, 8.601, 9.142], [2.957, 4.467, 9.06], [2.878, 5.903, 8.318], [8.433, 7.656, 9.716], [0.759, 0.532, 5.424], [5.803, 4.938, 5.965], [9.678, 7.114, 7.417], [9.634, 5.1, 16.545], [5.869, 1.544, 9.549], [9.866, 4.404, 7.576], [3.65, 10.334, 11.41], [9.896, 1.823, 12.129], [4.779, 7.23, 7.25], [6.358, 0.833, 6.397], [7.758, 7.489, 11.184], [8.28, 4.0, 5.568], [10.03, 7.358, 5.854], [0.396, 3.266, 5.469], [7.738, 0.859, 7.296], [4.96, 6.453, 9.734], [0.888, 8.255, 5.728], [6.811, 3.658, 6.159], [1.281, 9.158, 15.258], [1.706, 8.51, 13.809], [4.859, 0.7, 7.113], [0.034, 4.172, 9.004], [2.463, 5.989, 14.015], [8.5, 3.455, 13.668], [3.263, 0.778, 7.548], [5.773, 3.061, 9.021], [2.979, 4.724, 10.622], [3.914, 7.117, 8.593], [10.159, 9.804, 7.431], [9.953, 3.154, 13.113], [6.037, 6.415, 6.608], [4.265, 3.652, 8.574], [0.012, 4.49, 12.287], [6.087, 4.031, 10.312], [1.56, 3.74, 8.711], [5.542, 5.473, 10.834], [0.844, 1.93, 6.274], [7.196, 6.24, 7.767], [6.655, 10.052, 5.416], [10.175, 5.834, 5.287], [1.092, 0.791, 10.469], [10.304, 5.528, 9.902], [2.39, 1.992, 6.837], [1.141, 6.743, 11.886], [2.693, 0.973, 10.718], [7.415, 8.677, 5.81], [6.794, 8.752, 11.359], [9.914, 2.991, 9.896], [3.275, 0.966, 9.165], [9.21, 0.554, 7.943], [8.287, 7.394, 8.185], [10.143, 1.524, 10.533], [6.299, 2.237, 5.552], [8.869, 8.301, 5.166], [1.277, 6.996, 13.476], [10.222, 1.77, 7.474], [3.277, 2.032, 15.784], [6.963, 6.073, 11.414], [4.28, 3.323, 15.731], [7.6, 8.695, 7.453], [9.161, 0.581, 9.59], [2.43, 9.941, 7.077], [10.298, 5.917, 11.468], [6.325, 5.342, 20.189], [4.431, 7.911, 17.965], [6.6, 8.403, 16.33], [6.261, 8.986, 23.823], [6.302, 4.132, 18.363], [2.888, 7.909, 19.917], [2.763, 8.988, 23.825], [6.79, 5.988, 14.912], [0.771, 8.584, 18.787], [2.769, 9.205, 18.296], [5.955, 2.543, 19.595], [4.508, 6.583, 21.82], [7.445, 5.717, 17.881], [9.86, 1.796, 16.835], [4.506, 2.585, 23.396], [9.76, 6.547, 23.781], [1.01, 9.307, 22.011], [2.76, 3.733, 23.834], [0.561, 3.32, 19.339], [6.257, 1.292, 23.767], [3.414, 4.634, 16.212], [2.76, 10.422, 22.291], [1.002, 1.337, 21.811], [6.262, 10.423, 22.294], [4.506, 1.332, 21.811], [7.646, 0.24, 18.057], [9.761, 10.427, 22.297], [9.761, 8.99, 23.829], [9.774, 5.888, 20.026], [4.511, 9.305, 22.005], [8.01, 1.336, 21.815], [4.512, 7.839, 23.401], [1.184, 1.471, 19.659], [7.766, 1.38, 19.67], [1.007, 2.585, 23.401], [2.673, 4.32, 18.383], [6.255, 3.734, 23.824], [1.096, 6.831, 19.682], [7.925, 6.672, 19.604], [9.826, 3.575, 17.751], [8.013, 7.839, 23.402], [8.43, 8.148, 18.309], [6.258, 5.173, 22.3], [2.758, 5.174, 22.307], [4.552, 6.748, 19.693], [4.729, 3.39, 14.157], [1.01, 7.841, 23.406], [9.758, 1.294, 23.772], [0.647, 3.001, 14.294], [2.726, 0.101, 20.155], [4.537, 10.43, 18.121], [9.76, 5.177, 22.308], [8.013, 6.585, 21.819], [1.192, 1.773, 15.943], [6.252, 7.894, 19.75], [6.248, 0.08, 20.221], [8.011, 4.059, 22.014], [8.014, 9.308, 22.009], [2.681, 5.364, 20.176], [2.76, 6.546, 23.778], [9.767, 0.605, 19.896], [2.756, 1.292, 23.762], [1.009, 4.06, 22.019], [6.263, 6.543, 23.772], [6.296, 9.137, 18.089], [1.526, 5.956, 17.917], [4.505, 4.056, 22.009], [8.008, 2.587, 23.401], [9.757, 3.736, 23.834], [4.509, 1.17, 19.691], [3.059, 2.514, 19.22], [1.006, 6.588, 21.823], [8.16, 3.158, 18.753], [5.582, 3.247, 16.704], [6.667, 4.539, 13.464], [5.285, 9.925, 10.008], [9.747, 9.903, 17.792], [1.438, 0.514, 17.823], [10.286, 9.0, 15.864], [3.709, 0.702, 13.662], [0.013, 6.624, 14.426], [9.118, 6.941, 11.978], [4.869, 5.273, 12.298], [2.97, 4.234, 12.587], [4.64, 6.94, 15.719], [4.528, 5.172, 18.391], [1.168, 5.311, 15.746], [1.332, 3.491, 16.991], [2.419, 8.645, 16.325], [8.342, 6.911, 16.045], [2.872, 2.163, 11.82]]}, "structure_after_r2SCAN": {"cell_angstrom": [10.5, 10.5, 29.0], "elements": "Si O O Si O O Si O O O O O O O O O O O Si Si O Si O O O O Si Si O O Si O O Si Si O Si O Si Si O O O O Si Si O O O O O O O Si Si O O O Si Si Si O O Si O O O Si O O O Si O O O O Hf O O O O Hf O O O O Hf O O O O O O Hf O Hf O O Hf O O O O Hf Hf Hf Hf Hf O Hf Hf Hf Hf O Hf Hf Hf O Hf O O O O Hf O Hf O O O O O O O O O O Hf O O Hf O Hf O O O O Y Y Y O O Sr O O O Y Sr O Y O O Y O", "tags": "0010011010001101100100001001101110110010011110000110110111001001011101011112112111121122221212222122122211212111212211221112211122121222112221121111111111111111111", "positions_angstrom": [[9.808, 4.388, 5.962], [6.827, 3.411, 7.756], [1.407, 0.231, 14.826], [0.954, 9.727, 6.409], [6.502, 7.398, 5.413], [3.774, 8.602, 9.151], [2.95, 4.463, 9.044], [2.878, 5.903, 8.318], [8.407, 7.632, 9.72], [0.759, 0.532, 5.424], [5.803, 4.938, 5.965], [9.678, 7.114, 7.417], [9.463, 5.105, 16.561], [5.859, 1.558, 9.55], [9.866, 4.404, 7.576], [3.62, 10.385, 11.43], [9.854, 1.83, 12.138], [4.779, 7.23, 7.25], [6.358, 0.833, 6.397], [7.743, 7.497, 11.19], [8.28, 4.0, 5.568], [10.03, 7.358, 5.854], [0.396, 3.266, 5.469], [7.738, 0.859, 7.296], [4.952, 6.449, 9.743], [0.888, 8.255, 5.728], [6.811, 3.658, 6.159], [1.125, 9.19, 15.268], [1.588, 8.54, 13.831], [4.859, 0.7, 7.113], [0.037, 4.169, 9.0], [2.39, 6.021, 14.082], [8.39, 3.468, 13.624], [3.263, 0.778, 7.548], [5.776, 3.07, 9.014], [2.924, 4.74, 10.602], [3.914, 7.117, 8.593], [10.159, 9.804, 7.431], [9.861, 3.164, 13.112], [6.037, 6.415, 6.608], [4.265, 3.652, 8.574], [-0.039, 4.488, 12.305], [6.115, 4.05, 10.292], [1.558, 3.726, 8.697], [5.545, 5.469, 10.833], [0.844, 1.93, 6.274], [7.196, 6.24, 7.767], [6.655, 10.052, 5.416], [10.175, 5.834, 5.287], [1.064, 0.802, 10.475], [10.319, 5.525, 9.905], [2.39, 1.992, 6.837], [1.128, 6.708, 11.926], [2.66, 1.005, 10.712], [7.415, 8.677, 5.81], [6.79, 8.77, 11.361], [9.909, 3.0, 9.904], [3.26, 0.975, 9.169], [9.21, 0.554, 7.943], [8.287, 7.394, 8.185], [10.113, 1.531, 10.537], [6.299, 2.237, 5.552], [8.869, 8.301, 5.166], [1.202, 7.011, 13.514], [10.222, 1.77, 7.474], [3.113, 2.028, 15.834], [6.921, 6.107, 11.472], [4.113, 3.316, 15.778], [7.6, 8.695, 7.453], [9.142, 0.585, 9.593], [2.43, 9.941, 7.077], [10.278, 5.911, 11.468], [6.146, 5.384, 20.227], [4.252, 7.944, 18.002], [6.422, 8.421, 16.377], [6.083, 9.046, 23.858], [6.116, 4.167, 18.416], [2.702, 7.949, 19.949], [2.585, 9.048, 23.86], [6.619, 5.973, 14.988], [0.592, 8.61, 18.807], [2.588, 9.246, 18.326], [5.773, 2.586, 19.647], [4.33, 6.643, 21.855], [7.271, 5.746, 17.924], [9.676, 1.795, 16.861], [4.328, 2.645, 23.432], [9.581, 6.607, 23.816], [0.832, 9.367, 22.046], [2.582, 3.794, 23.869], [0.345, 3.334, 19.379], [6.079, 1.352, 23.802], [3.23, 4.618, 16.255], [2.582, 10.482, 22.326], [0.824, 1.397, 21.846], [6.084, 10.483, 22.329], [4.328, 1.392, 21.846], [7.463, 0.274, 18.093], [9.583, 10.487, 22.332], [9.583, 9.05, 23.864], [9.591, 5.937, 20.08], [4.333, 9.365, 22.04], [7.832, 1.396, 21.85], [4.333, 7.899, 23.436], [0.993, 1.503, 19.696], [7.586, 1.41, 19.694], [0.829, 2.645, 23.436], [2.493, 4.353, 18.409], [6.076, 3.794, 23.859], [0.914, 6.859, 19.695], [7.745, 6.715, 19.634], [9.636, 3.575, 17.764], [7.834, 7.899, 23.437], [8.248, 8.187, 18.348], [6.08, 5.234, 22.335], [2.58, 5.234, 22.342], [4.363, 6.793, 19.722], [4.584, 3.393, 14.216], [0.832, 7.901, 23.441], [9.58, 1.354, 23.807], [0.497, 3.036, 14.355], [2.548, 0.14, 20.195], [4.362, 10.469, 18.174], [9.582, 5.237, 22.343], [7.835, 6.645, 21.854], [1.029, 1.778, 15.988], [6.07, 7.933, 19.789], [6.064, 0.128, 20.261], [7.832, 4.119, 22.049], [7.836, 9.368, 22.044], [2.502, 5.407, 20.208], [2.582, 6.606, 23.812], [9.582, 0.623, 19.939], [2.578, 1.352, 23.797], [0.831, 4.12, 22.054], [6.085, 6.603, 23.807], [6.116, 9.17, 18.124], [1.337, 5.969, 17.937], [4.327, 4.116, 22.044], [7.83, 2.648, 23.436], [9.579, 3.796, 23.868], [4.324, 1.218, 19.729], [2.862, 2.554, 19.27], [0.828, 6.648, 21.858], [7.971, 3.178, 18.769], [5.396, 3.25, 16.779], [6.54, 4.522, 13.532], [5.26, 9.94, 10.04], [9.567, 9.931, 17.804], [1.263, 0.542, 17.861], [10.137, 9.032, 15.884], [3.552, 0.764, 13.67], [-0.083, 6.641, 14.431], [9.114, 6.953, 11.964], [4.826, 5.219, 12.274], [2.884, 4.289, 12.559], [4.462, 6.931, 15.762], [4.347, 5.214, 18.425], [0.994, 5.26, 15.724], [1.149, 3.49, 17.048], [2.264, 8.715, 16.353], [8.163, 6.917, 16.098], [2.802, 2.205, 11.818]]}, "run_times": ["melt and quench of 2 cells with the learned potential PET-MAD, 64 runs (163 atoms): 2,223 to 6,086 s each on 4 vCPUs (AMD EPYC, Intel Xeon).", "r²SCAN relaxation, 128 runs (163 atoms): 107 to 1,267 s each on 16 vCPUs (AMD EPYC, Intel Xeon).", "HSE06 single point, 4 runs (163 atoms): 440 to 743 s each on 16 vCPUs (AMD EPYC)."]}